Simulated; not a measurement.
{"formula": "TaSbO4", "space_group": "Pnna", "property": "core-level shift in X-ray photoemission", "of": {"line": "Ta 4f", "reference": "tantalum, in space group 229"}, "method": {"name": "r²SCAN without spin–orbit coupling, with a core electron taken out of one atom in a supercell of 96 atoms, and the valence electrons relaxed (ΔSCF). Our own script subtracts the reference crystal's result", "program": "VASP 6.6.1, with our DFT code and pydefect 0.10.1 for a charged supercell's images", "known_error": "In our tests on 16 lines of oxides with a gap, 11 shifts were 0.4 to 1.5 eV above the measured ones, by 1.1 on average, and the others, which were Ti's and those of the narrow-gap Bi₂O₂Se, were up to 0.8 below them."}, "notes": ["The hole leaves the supercell charged. The screening part includes a correction of +0.35 eV for its periodic images, with the electrons' permittivity of 5.1 to 5.6 that our DFT code gives in r²SCAN.", "Counted from the valence band's top, as the known error's measurements of such crystals are too, a shift tells as much of that top as of the atom's charge. Counted from the Fermi level, as most spectra are, the line would lie higher by up to that top's real distance from the conduction band. The top is r²SCAN's, whose error differs between kinds of state, so a small shift between two crystals with unlike tops may be the functional's.", "A positive shift is a higher binding energy than the reference's. The initial-state part is from the level's depth in the ground state, and the screening part is positive where the hole is screened less well than in the reference. Satellites, vibrations and surfaces are left out.", "The level's depth is from the crystal's own cell, and the screening part from two runs of the supercell with the same settings, with the hole and without. There the hole's atom is a species of its own, and the others may have softer PAW files.", "The reference was calculated at its measured structure.", "The remaining notes are on the crystal's structure and ground state.", "In a wide-gap oxide of Ti, V, Nb, Ta, Mo or W, the gap in r²SCAN is typically 0 to 15% below the measured edge of absorption, by our tests."], "structure": {"cell": {"a": 5.56, "b": 11.887, "c": 4.97}, "sites": [["Ta", "4d", 0.1236, 0.25, 0.25], ["Sb", "4c", 0.25, 0, 0.6958], ["O", "8e", 0.0808, 0.0948, 0.4165], ["O", "8e", 0.1513, 0.6991, 0.5075]], "relaxed_in": "r²SCAN", "starting_structure": "a calculated one from the Materials Project"}, "values": {"binding_energy_from_the_valence_band_top_eV": 23.82, "binding_energy_shift_eV": 2.22, "initial_state_part_eV": 0.55, "screening_part_eV": 1.67, "counted_from": "the valence band's top", "reference_counted_from": "the Fermi level"}, "ground_state": {"method": "r²SCAN", "program": "our DFT code", "energy_above_hull_meV_per_atom": 0, "magnetic_order": "none"}, "run_times": {"this_property": ["Our DFT code, r²SCAN DFPT permittivity and Born charges with their ground state (24 atoms, 24 k-points, further k-points of its own for the field's response): 19 s on 16 vCPUs (AMD EPYC).", "pydefect, image-charge correction: 1 s on 4 vCPUs (Intel Xeon).", "Its runs, timed or not, include those on its reference."]}}